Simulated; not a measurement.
{"formula": "Zr2Rh", "space_group": "Pnma", "property": "relaxed structure and formation energy", "method": {"name": "r²SCAN", "program": "dft", "known_error": "On alloys and other crystals with few anions or none in our tests, it missed measured formation enthalpies by 0.05 eV per atom and volumes by 1.5% on average. Its competing phases and elements may have used any of our builds. Put on one zero, their energies agreed within 0.13 meV per atom in nine of ten, but about one magnetic run in fifty ended in another state."}, "notes": ["A learned potential took the relaxation's first steps, and DFT finished it. No distortion of lower symmetry was looked for, except any that an order of spins or orbitals brings, so the crystal may be unstable against one.", "The hull is built from a list of measured and predicted phases of these elements, in the same method. Most of those were relaxed by a learned potential and then loosely by DFT, which in a few left the potential's cell as it was.", "In our tests the cohesive energies of 22 transition metals missed by 0.4 eV per atom on average, and a compound carries its elements' errors in proportion.", "The states at the Fermi level are averaged over about 0.1 eV.", "A label such as Zr1 counts that element's sites, in the structure's order.", "The formation energy is relative to ω-Zr (lower in r²SCAN than its usual form) and fcc Rh."], "values": {"formation_energy_eV_per_atom": -0.595, "energy_above_hull_meV_per_atom": 0, "cohesive_energy_eV_per_atom": 6.2, "band_gap_eV": 0.0, "states_at_fermi_level_per_eV_per_atom": 0.77, "unenhanced_sommerfeld_coefficient_mJ_per_K2_per_mol_of_atoms": 1.81, "density_g_per_cm3": 7.79, "volume_Å3_per_atom": 20.27, "magnetic_order": "none", "dimensions_of_bonding": 3, "is_polar": false, "nearest_neighbours_Å": {"Zr–Rh": 2.62}, "neighbours": {"Zr1": "5 Rh (1 at 2.62, 2 at 2.92 and 2 at 3.41 Å) and 10 Zr at 3.17 to 3.66 Å", "Zr2": "4 Rh (1 at 2.66, 1 at 2.74 and 2 at 2.76 Å) and 8 Zr at 3.17 to 3.49 Å", "Rh": "9 Zr (7 at 2.62 to 2.92 and 2 at 3.41 Å)"}, "lowest_mixture_of_other_formulas": [{"formula": "Zr7Rh3", "space_group": "P6_3mc", "share_of_atoms": 0.833, "formation_energy_eV_per_atom": -0.532, "structure_is_from": "Alexandria"}, {"formula": "ZrRh", "space_group": "Pnma", "share_of_atoms": 0.167, "formation_energy_eV_per_atom": -0.871, "structure_is_from": "the Materials Project"}], "energy_above_that_mixture_meV_per_atom": -7}, "measured": ["Measured on RhZr2 (CuAl2 type): band gap 0 eV (a metal, no gap)."], "structure": {"cell": {"a": 6.538, "b": 4.568, "c": 8.145}, "sites": [["Zr", "4c", 0.0087, 0.25, 0.1752], ["Zr", "4c", 0.1524, 0.25, 0.588], ["Rh", "4c", 0.2461, 0.25, 0.9162]], "relaxed_in": "r²SCAN", "before_relaxation": {"source": "a calculated one from the Alexandria database", "space_group": "Pnma", "cell": {"a": 6.527, "b": 4.597, "c": 8.188}, "sites": [["Zr", "4c", 0.0083, 0.25, 0.1783], ["Zr", "4c", 0.1551, 0.25, 0.5863], ["Rh", "4c", 0.2454, 0.25, 0.9148]]}}, "notes_on_the_results": {"notes": ["Another structure of this formula, one built by analogy with a form of Ti₂Rh, in space group I4/mmm, lies 4 meV per atom above the crystal, which counts as a tie, and its volume is about 5% smaller.", "Another structure of this formula, a measured one (COD 1524522) in space group I4/mcm, lies 11 meV per atom above the crystal.", "No lower state came from starting with parallel or opposed spins."]}, "run_times": {"relaxation_and_ground_state": ["The learned potential PET-MAD, first guess at the structure, which DFT may not use (12 atoms): 16 s on 4 vCPUs (Intel Xeon).", "r²SCAN single point, 10 runs (12 atoms): from 12 s (144 k-points, light settings) to 65 s (144 k-points, spin-polarised, light settings) on 4 vCPUs (Intel Xeon), summing to 6.3 min.", "r²SCAN single point, 2 runs (12 atoms, 144 k-points, spin-polarised, light settings): 13 to 19 s each on 16 vCPUs (Intel Xeon).", "r²SCAN relaxation (12 atoms, 160 k-points, 6 steps): 32 s on 16 vCPUs (Intel Xeon).", "r²SCAN single point with band energies (12 atoms, 200 k-points, bands at 176 k-points): 17 s on 16 vCPUs (Intel Xeon).", "Together these used 48 vCPU-minutes."]}}